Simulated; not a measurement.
{"step": "Mo(NH)F3* + H* → Mo(NH)F2* + HF*", "face": "β-Mo₂N(001)", "about": "Part of a network of reactions for the thermal atomic layer deposition of Mo2N on itself. The slab was cut from the crystal at rev-vdW-DF2's lattice (a = 4.244, c = 7.987 Å), and is 10.3 Å thick, with its lowest 67% of atoms held and Mo and N outermost. In rev-vdW-DF2 it had the lowest surface energy of 12 endings with the film's own formula, of 8 low-index faces that aren't polar, each in its smallest cell. In rev-vdW-DF2's tests of this slab with Cl, CO and an adatom, a finer k-mesh than the energies' moved an energy of adsorption by up to 0.03 eV (1.3%), a wider cell (where the site was the same) by 0.01 eV (0.4%), and more held layers by 0.01 eV (0.6%), where the percentages are of those energies' mean size. In rev-vdW-DF2 3.5% of the bulk crystal's phonon modes are imaginary, down to 125i cm⁻¹, so it may distort, though this slab didn't. By that functional's static energies this ending would take up more N wherever the film is stable, so a lone fragment here binds to a face that would probably be partly covered. Vibrations are taken on a rigid slab, so by the reduced mass the stretch of a bond to one of its N, other than H's, can be a quarter or more too low. The film is taken to be this form of the crystal, though it may grow in another, or be amorphous.", "method": "Plane-wave PAW DFT in our DFT code. rev-vdW-DF2 made the structures and vibrations, from starts that learned potentials proposed, and r²SCAN+rVV10, optB88-vdW and RPBE are single points on those structures. optB88-vdW is close kin to rev-vdW-DF2, so their agreement shows little, and RPBE has no dispersion, so it binds large fragments too weakly. A star marks what is adsorbed. Each fragment is alone in its cell on a clean face, where a film that grows is crowded and rough. Energies are electronic, with no zero-point energy unless they say so. The slab is Mo72N36, with its lowest 72 atoms held, in a cell of 1.08 nm² by 27.5 Å, with a dipole correction. Its k-mesh is 2×2 shifted for structures and 3×3 shifted for energies, which are extrapolated from a Gaussian smearing of 0.2 eV. Each energy had a search for lower electronic states. rev-vdW-DF2's also tested for a magnet, and the other methods have spin only where it found one. Wavenumbers are with the slab held still, so by the reduced mass the stretch of a bond to one of its atoms is too low, by up to about half where that atom is much the lighter. Reactants and products are each at their lowest found, and apart, from runs that aren't among those timed here. Atoms count as bonded within 1.22 times the sum of their covalent radii plus 0.1 Å, and hollows of different stacking aren't told apart.", "search": "The learned potential PET-MAD began 18 scans and 40 guesses with the bonds half made, and refined the lowest, which it also tried at 24 other places. Another learned potential climbed from 32 copies of the lowest tops. DFT tried 3 of the lowest paths, and a lower one may exist. Moves between sites and conformers are taken to be faster than the step. One calculator jumped between all these structures, which is the likely cause of any warning on its trajectory's energy.", "known_errors": ["Against 15 barriers of small molecules on Ru, Rh, Ir and NiAl, derived from measurements (three are those of functionals that match molecular beams, one of them RPBE), the mean absolute error was 0.41 eV (46% of the mean size) in rev-vdW-DF2, 0.50 (55%) in r²SCAN+rVV10, 0.35 (39%) in optB88-vdW and 0.16 (18%) in RPBE. On average rev-vdW-DF2 put the 7 from the gas 0.56 eV (77%) too low, the 5 splittings on the surface 0.29 eV (31%) too low and the 3 recombinations 0.28 eV (22%) too high. In rev-vdW-DF2, 29 differences between them of over 0.2 eV (0.87 on average) were 58% off, and 86% had the right sign. So rev-vdW-DF2 missed our pass mark (0.2 eV and 25%, with differences under 50% off and 85% right in sign). RPBE met it. Trends between faces are barely tested. No measured case had a halogen, a precursor or a large ligand, or was on Mo or a silicide.", "In all 26 whole reactions that were checked against tabulated enthalpies (of metal halides, carbonyls and RuO₄), all four methods put the way from the gaseous precursor to the film too far uphill, by a mean 1.6 to 1.9 eV a molecule (47% to 57% of the mean size). Their spread doesn't show this error, and how it's shared among the steps is unknown.", "A random 162 steps were searched again on PET-MAD alone, about three times as hard and from another seed. In rev-vdW-DF2 its top was over 0.1 eV lower (about 14% of a typical barrier) in 24, and that much higher in 11. Only 10 of the lower ones were converged saddles that lead to the products, and those were at most 0.5 eV lower.", "As a test of the program alone, VASP made r²SCAN+rVV10 single points on the same structures for 1099 steps of smaller fragments without spin. Its barriers differed from our DFT code's by a mean 0.004 eV (0.6% of their mean size), and by at most 0.03."], "outcome": "The top is a saddle that was converged on DFT's forces, with a negative curvature along its mode. DFT relaxations from its two sides gave the structures before and after it. Those could stop at 0.05 eV/Å, so either may be a shelf and no true minimum.", "top_above_the_reactants_eV": {"rev-vdW-DF2": 2.35, "r²SCAN+rVV10": 2.45, "optB88-vdW": 2.38, "RPBE": 2.26, "range": "0.19 eV, 8% of their mean size (0.10 eV without RPBE)"}, "reaction_energy_eV": {"rev-vdW-DF2": 1.87, "r²SCAN+rVV10": 2.01, "optB88-vdW": 1.91, "RPBE": 1.53, "range": "0.48 eV, 26% of their mean size (0.14 eV without RPBE)", "signs": "agree"}, "rates": {"about": "By transition-state theory, at kT/h over the highest in free energy of the top and the two sides, with no tunnelling, diffusion or count of equivalent paths. Where two fragments meet, a constant is per site, and is to be multiplied by both coverages. The adsorbate's atoms vibrate harmonically on a rigid slab, with imaginary modes and those under 50 cm⁻¹ raised to that, which understates the entropy of what is loosely bound.", "°C": [200, 300, 400], "forward": {"rev-vdW-DF2_zero_point_change_to_the_top_eV": -0.07, "rev-vdW-DF2_prefactor_over_the_top_at_300_°C_per_s": "4.5e+13", "log10_rate_constant_per_s": {"rev-vdW-DF2": [-10.7, -6.3, -3.3], "r²SCAN+rVV10": [-11.8, -7.3, -4.1], "optB88-vdW": [-11.0, -6.6, -3.5], "RPBE": [-9.7, -5.6, -2.6], "range": [2.1, 1.7, 1.5], "range_without_RPBE": [1.1, 1.0, 0.8]}}, "backward": {"rev-vdW-DF2_zero_point_change_to_the_top_eV": -0.15, "rev-vdW-DF2_prefactor_over_the_top_at_300_°C_per_s": "1.4e+12", "log10_rate_constant_per_s": {"rev-vdW-DF2": [8.6, 9.3, 9.8], "r²SCAN+rVV10": [9.0, 9.6, 10.0], "optB88-vdW": [8.8, 9.4, 9.9], "RPBE": [5.9, 7.1, 7.9], "range": [3.1, 2.5, 2.1], "range_without_RPBE": [0.4, 0.3, 0.2]}}}, "in_rev-vdW-DF2": {"apart": {"Mo(NH)F3*": "Mo to 4 Mo; F to 1 Mo (×3); N to 1 Mo", "H*": "H to 4 Mo", "Mo(NH)F2*": "Mo to 4 Mo; F to 1 Mo; N to 1 Mo", "HF*": "F to 1 Mo"}, "along_the_path": {"before": {"eV_against_the_top_on_the_structures_mesh": -2.26, "parting_Mo1–F4_Å": 2.03, "forming_F4–H7_Å": 2.98, "bonded": "Mo to 4 Mo; F to 1 Mo (×3); N to 1 Mo; H to 4 Mo"}, "top": {"eV_against_the_top_on_the_structures_mesh": 0.0, "parting_Mo1–F4_Å": 3.49, "forming_F4–H7_Å": 1.14, "bonded": "Mo to 4 Mo; F to 1 Mo (×3); N to 1 Mo"}, "after": {"eV_against_the_top_on_the_structures_mesh": -0.02, "parting_Mo1–F4_Å": 3.48, "forming_F4–H7_Å": 1.01, "bonded": "Mo to 4 Mo; F to 1 Mo (×3); N to 1 Mo"}}, "at_the_top": {"bonds_to_the_slab_Å": {"Mo1–Mo(s)": [2.6, 2.71, 2.79, 2.87], "F2–Mo(s)": [2.12], "F3–Mo(s)": [2.13], "F4–Mo(s)": [2.28], "N5–Mo(s)": [2.06]}, "own_bonds_Å": {"Mo1–F2": 2.06, "Mo1–F3": 2.11, "Mo1–N5": 1.85, "N5–H6": 1.02, "F4–H7": 1.14}, "bader_charge_e": -1.4, "bader_charges_e": {"Mo1": 1.18, "F2": -0.69, "F3": -0.69, "F4": -0.72, "N5": -1.16, "H6": 0.39, "H7": 0.29}, "work_function_eV": {"clean": 4.15, "with_it": 4.29}, "d_band_centre_of_the_bonded_atoms_when_clean_eV": -0.3, "largest_move_of_a_slab_atom_Å": 0.15, "wavenumbers_cm-1": "532i 110 113 120 151 178 187 204 219 252 306 400 417 457 476 495 507 670 763 767 3414", "structure_Å": "Mo1 0.00 0.00 1.53; F2 -1.53 -1.35 1.81; F3 1.19 -1.70 1.91; F4 -2.50 2.43 1.67; N5 1.15 1.43 1.78; H6 1.56 2.01 2.51; H7 -3.19 3.06 1.02; Mo(s) 1.32 1.53 -0.27; Mo(s) -1.64 -1.49 -0.30; Mo(s) -1.66 1.43 -0.20; Mo(s) 1.33 -1.41 -0.20"}}, "run_times": ["a search for a fragment's poses with the learned potential PET-MAD (114 atoms): 1,086 s on 16 vCPUs (Intel Xeon).", "a search for a step's saddles with the learned potential PET-MAD (115 atoms): 2,239 s on 16 vCPUs (AMD EPYC).", "rev-vdW-DF2 search for a saddle and its ends in our DFT code, with the learned potential PET-MAD choosing the steps (115 atoms): 1,833 s on 16 vCPUs (AMD EPYC).", "rev-vdW-DF2 relaxation of a slab in our DFT code (108 atoms): 56 s on 16 vCPUs (AMD EPYC).", "rev-vdW-DF2 single point on a slab in our DFT code, with a search for lower electronic states, 3 runs (108 to 115 atoms): 31 to 4,266 s each on 16 vCPUs (AMD EPYC, Intel Xeon).", "r²SCAN+rVV10 single point on a slab in our DFT code, with a search for lower electronic states, 2 runs (108 to 115 atoms): 227 to 264 s each on 16 vCPUs (AMD EPYC).", "optB88-vdW single point on a slab in our DFT code, with a search for lower electronic states, 2 runs (108 to 115 atoms): 95 to 139 s each on 16 vCPUs (Intel Xeon).", "RPBE single point on a slab in our DFT code, with a search for lower electronic states, 2 runs (108 to 115 atoms): 68 to 122 s each on 16 vCPUs (AMD EPYC, Intel Xeon).", "searches for saddles and their ends with a learned potential, and not DFT (115 atoms): 17 s on one shared H100.", "rev-vdW-DF2 force constants of an adsorbate by finite differences in our DFT code, 2 runs (115 atoms): 567 to 719 s each on 16 vCPUs (AMD EPYC, Intel Xeon)."]}